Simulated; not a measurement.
{"formula": "LiBaBiCl6", "space_group": "P312", "property": "spin–orbit splittings at the band edges", "method": {"name": "r²SCAN with spin–orbit coupling", "program": "dft", "known_error": "In our tests on 11 semiconductors with no atom heavier than tellurium, r²SCAN's split-off energies were typically 5% under the measured ones (in Carrier and Wei, arXiv:cond-mat/0403409), while its gaps are usually too narrow, and its spin splittings have had only one test against measurement (Sakano et al., arXiv:1205.3005)."}, "notes": ["The bands, and so the gap, were made self-consistent with spin–orbit coupling, with no atom moved.", "Coordinates of k are in the reciprocal axes of the conventional cell.", "The remaining notes are on the crystal's structure and ground state.", "Without spin–orbit coupling, the gap in r²SCAN+rVV10 of a compound of Pb, Bi or Po can be far wider than the real one, as it is in PbTe and Bi₂Te₃.", "With spin–orbit coupling a gap in r²SCAN+rVV10 is usually too narrow, so it needn't be nearer the real one than the gap without."], "values": {"r²SCAN_gap_without_the_coupling_eV": 4.38, "r²SCAN_gap_with_the_coupling_eV": 3.18, "valence_top_at": "near k = (0.67, −0.33, 0.29)", "conduction_bottom_at": "near k = (0.67, −0.33, 0.24)", "valence_spin_splitting_meV": 11, "conduction_spin_splitting_meV": 270}, "structure": {"cell": {"a": 6.805, "c": 6.595}, "sites": [["Li", "1a", 0, 0, 0], ["Ba", "1d", "1/3", "2/3", 0.5], ["Bi", "1e", "2/3", "1/3", 0], ["Cl", "6l", 0.3176, 0.0255, 0.7703]], "relaxed_in": "r²SCAN+rVV10", "starting_structure": "a calculated one from the Alexandria database"}, "ground_state": {"method": "r²SCAN+rVV10", "program": "dft", "energy_above_hull_meV_per_atom": 52, "magnetic_order": "none"}, "notes_on_the_results": {"notes": ["Without the coupling, neither edge is a threefold level that lies clear of the other bands, so no split-off energy is given.", "Spins at the valence edge: the band's two branches lie 11 meV apart, with their spins along [0 0 1]. The edge is a valley away from the k-points at which time reversal makes them meet, so it has no linear coefficient.", "Spins at the conduction edge: the band's two branches lie 274 meV apart, with their spins along [0 0 1]. The edge is a valley away from the k-points at which time reversal makes them meet, so it has no linear coefficient. Of such points the band comes nearest to the edge at A, 148 meV higher, near which its branches part by 2αk, with α of 0.27 eV Å across [0 0 1] and 0.11 along it."]}, "run_times": {"this_property": ["r²SCAN single point, 2 runs (9 atoms): 12 s (150 k-points) and 17 s (4×4×4 k-mesh) on 4 vCPUs (Intel Xeon).", "r²SCAN single point with band energies, 2 runs (9 atoms, 4×4×4 k-mesh): 19 s (bands at 17 k-points) and 21 s (bands at 49 k-points) on 4 vCPUs (Intel Xeon).", "r²SCAN+SOC single point with band energies (9 atoms, 4×4×4 k-mesh, with a search for the band edges over many further k-points): 35 s on 16 vCPUs (AMD EPYC).", "Together these used 14 vCPU-minutes."]}}